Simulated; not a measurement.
{"formula": "Ba2BiVO6", "space_group": "Cmc2_1", "property": "infrared spectrum", "method": {"name": "r²SCAN, from the harmonic vibrations at Γ and the Born charges", "program": "dft", "known_error": "In our tests of r²SCAN on 200 measured infrared and Raman lines of 41 crystals, half of the frequencies were within 1.6% and nine in ten within 7%, soft ones worst, but no intensity was compared with a measurement."}, "notes": ["By symmetry, the optical modes are 13A2, seen in Raman spectra alone; and 16A1 + 12B1 + 16B2, seen in both Raman and infrared spectra.", "Only a few kinds of bond are examined in naming a mode's motion, so it may also stretch others.", "The lines are at their harmonic, transverse frequencies. Stability away from Γ wasn't calculated. Intensities are areas, averaged over directions and for a mole of the formula as it's written. A relative one has the largest as 100, and is null where symmetry forbids the line. Brackets give the direction of the field that is absorbed. Only the main shares of the kinetic energy are given.", "r²SCAN can greatly overstate the polar distortion of a salt of Pb or Bi, and the frequencies and the static permittivity may then be well off.", "The values leave out spin–orbit coupling.", "The remaining notes are on the crystal's structure and ground state.", "With spin–orbit coupling a gap in r²SCAN is usually too narrow, so it needn't be nearer the real one than the gap without."], "caution": "Some of these results are doubtful; see the notes after them.", "values": {"infrared_active_lines": 44, "strongest_line_cm-1": 252, "its_intensity_km_per_mol": 1276, "total_intensity_km_per_mol": 6875, "highest_polar_longitudinal_frequency_cm-1": 867, "lines": [{"frequency_cm-1": 55, "symmetry": "A2", "relative_intensity": null, "raman_active": true, "kinetic_energy": "Ba 62%, O 24%"}, {"frequency_cm-1": 58, "symmetry": "A1 (∥ c)", "relative_intensity": 0, "raman_active": true, "kinetic_energy": "Bi 58%, Ba 20%"}, {"frequency_cm-1": 58, "symmetry": "B1 (∥ a)", "relative_intensity": 0, "raman_active": true, "kinetic_energy": "Ba 60%, O 20%, Bi 16%"}, {"frequency_cm-1": 60, "symmetry": "B2 (∥ b)", "relative_intensity": 2, "raman_active": true, "kinetic_energy": "Ba 61%, Bi 29%"}, {"frequency_cm-1": 61, "symmetry": "A2", "relative_intensity": null, "raman_active": true, "kinetic_energy": "Ba 46%, O 29%, Bi 23%"}, {"frequency_cm-1": 72, "symmetry": "B1 (∥ a)", "relative_intensity": 0, "raman_active": true, "kinetic_energy": "Ba 78%, O 20%"}, {"frequency_cm-1": 78, "symmetry": "B2 (∥ b)", "relative_intensity": 4, "raman_active": true, "kinetic_energy": "O 29%, Ba 26%, Bi 25%"}, {"frequency_cm-1": 93, "symmetry": "A1 (∥ c)", "relative_intensity": 0, "raman_active": true, "kinetic_energy": "Ba 69%, V 15%"}, {"frequency_cm-1": 96, "symmetry": "A2", "relative_intensity": null, "raman_active": true, "kinetic_energy": "Bi 46%, Ba 36%, O 18%"}, {"frequency_cm-1": 101, "symmetry": "A2", "relative_intensity": null, "raman_active": true, "kinetic_energy": "Ba 59%, O 23%, Bi 15%"}, {"frequency_cm-1": 107, "symmetry": "B1 (∥ a)", "relative_intensity": 0, "raman_active": true, "kinetic_energy": "O 45%, Ba 40%"}, {"frequency_cm-1": 107, "symmetry": "B2 (∥ b)", "relative_intensity": 5, "raman_active": true, "kinetic_energy": "Ba 54%, O 25%"}, {"frequency_cm-1": 108, "symmetry": "A2", "relative_intensity": null, "raman_active": true, "kinetic_energy": "Ba 73%, O 25%"}, {"frequency_cm-1": 110, "symmetry": "A1 (∥ c)", "relative_intensity": 0, "raman_active": true, "kinetic_energy": "Ba 41%, O 37%"}, {"frequency_cm-1": 116, "symmetry": "A1 (∥ c)", "relative_intensity": 10, "raman_active": true, "kinetic_energy": "O 45%, Ba 34%, V 19%"}, {"frequency_cm-1": 121, "symmetry": "A1 (∥ c)", "relative_intensity": 0, "raman_active": true, "kinetic_energy": "Bi 35%, Ba 33%, O 29%"}, {"frequency_cm-1": 126, "symmetry": "B1 (∥ a)", "relative_intensity": 0, "raman_active": true, "kinetic_energy": "O 53%, Bi 21%, Ba 16%"}, {"frequency_cm-1": 132, "symmetry": "B2 (∥ b)", "relative_intensity": 4, "raman_active": true, "kinetic_energy": "Ba 56%, O 25%"}, {"frequency_cm-1": 143, "symmetry": "A2", "relative_intensity": null, "raman_active": true, "kinetic_energy": "O 51%, V 34%", "motion": "shifts VO₄ groups"}, {"frequency_cm-1": 148, "symmetry": "B2 (∥ b)", "relative_intensity": 2, "raman_active": true, "kinetic_energy": "O 41%, Ba 33%"}, {"frequency_cm-1": 150, "symmetry": "B1 (∥ a)", "relative_intensity": 29, "raman_active": true, "kinetic_energy": "Ba 48%, O 31%, V 16%"}, {"frequency_cm-1": 162, "symmetry": "A1 (∥ c)", "relative_intensity": 0, "raman_active": true, "kinetic_energy": "Bi 52%, Ba 44%"}, {"frequency_cm-1": 164, "symmetry": "B2 (∥ b)", "relative_intensity": 0, "raman_active": true, "kinetic_energy": "Bi 77%"}, {"frequency_cm-1": 190, "symmetry": "B1 (∥ a)", "relative_intensity": 0, "raman_active": true, "kinetic_energy": "O 92%"}, {"frequency_cm-1": 192, "symmetry": "A1 (∥ c)", "relative_intensity": 11, "raman_active": true, "kinetic_energy": "O 65%, V 23%"}, {"frequency_cm-1": 202, "symmetry": "B2 (∥ b)", "relative_intensity": 3, "raman_active": true, "kinetic_energy": "O 66%, V 19%"}, {"frequency_cm-1": 205, "symmetry": "A2", "relative_intensity": null, "raman_active": true, "kinetic_energy": "O 90%", "motion": "turns VO₄ groups"}, {"frequency_cm-1": 207, "symmetry": "B1 (∥ a)", "relative_intensity": 3, "raman_active": true, "kinetic_energy": "O 91%", "motion": "turns VO₄ groups"}, {"frequency_cm-1": 225, "symmetry": "A1 (∥ c)", "relative_intensity": 15, "raman_active": true, "kinetic_energy": "O 95%", "motion": "stretches Bi–O"}, {"frequency_cm-1": 250, "symmetry": "A2", "relative_intensity": null, "raman_active": true, "kinetic_energy": "O 94%"}, {"frequency_cm-1": 252, "symmetry": "A1 (∥ c)", "relative_intensity": 100, "raman_active": true, "kinetic_energy": "O 94%", "motion": "stretches Bi–O"}, {"frequency_cm-1": 306, "symmetry": "A1 (∥ c)", "relative_intensity": 3, "raman_active": true, "kinetic_energy": "O 100%", "motion": "bends VO₄ groups"}, {"frequency_cm-1": 310, "symmetry": "B2 (∥ b)", "relative_intensity": 1, "raman_active": true, "kinetic_energy": "O 98%", "motion": "bends VO₄ groups"}, {"frequency_cm-1": 318, "symmetry": "A2", "relative_intensity": null, "raman_active": true, "kinetic_energy": "O 99%", "motion": "stretches Bi–O"}, {"frequency_cm-1": 341, "symmetry": "A1 (∥ c)", "relative_intensity": 0, "raman_active": true, "kinetic_energy": "O 79%, V 21%", "motion": "bends VO₄ groups"}, {"frequency_cm-1": 342, "symmetry": "B2 (∥ b)", "relative_intensity": 17, "raman_active": true, "kinetic_energy": "O 85%", "motion": "bends VO₄ groups"}, {"frequency_cm-1": 355, "symmetry": "A2", "relative_intensity": null, "raman_active": true, "kinetic_energy": "O 98%", "motion": "bends VO₄ groups"}, {"frequency_cm-1": 358, "symmetry": "B1 (∥ a)", "relative_intensity": 24, "raman_active": true, "kinetic_energy": "O 85%", "motion": "bends VO₄ groups"}, {"frequency_cm-1": 361, "symmetry": "B2 (∥ b)", "relative_intensity": 3, "raman_active": true, "kinetic_energy": "O 88%"}, {"frequency_cm-1": 361, "symmetry": "B1 (∥ a)", "relative_intensity": 7, "raman_active": true, "kinetic_energy": "O 97%", "motion": "bends VO₄ groups"}, {"frequency_cm-1": 379, "symmetry": "A2", "relative_intensity": null, "raman_active": true, "kinetic_energy": "O 85%", "motion": "bends VO₄ groups"}, {"frequency_cm-1": 379, "symmetry": "B1 (∥ a)", "relative_intensity": 5, "raman_active": true, "kinetic_energy": "O 97%", "motion": "stretches Bi–O"}, {"frequency_cm-1": 396, "symmetry": "A1 (∥ c)", "relative_intensity": 2, "raman_active": true, "kinetic_energy": "O 83%, V 17%", "motion": "bends VO₄ groups"}, {"frequency_cm-1": 400, "symmetry": "A2", "relative_intensity": null, "raman_active": true, "kinetic_energy": "O 98%", "motion": "stretches Bi–O"}, {"frequency_cm-1": 433, "symmetry": "B2 (∥ b)", "relative_intensity": 0, "raman_active": true, "kinetic_energy": "O 87%", "motion": "bends VO₄ groups"}, {"frequency_cm-1": 444, "symmetry": "B1 (∥ a)", "relative_intensity": 9, "raman_active": true, "kinetic_energy": "O 89%"}, {"frequency_cm-1": 444, "symmetry": "B2 (∥ b)", "relative_intensity": 0, "raman_active": true, "kinetic_energy": "O 99%", "motion": "stretches Bi–O"}, {"frequency_cm-1": 511, "symmetry": "A1 (∥ c)", "relative_intensity": 0, "raman_active": true, "kinetic_energy": "O 99%", "motion": "stretches Bi–O"}, {"frequency_cm-1": 534, "symmetry": "B2 (∥ b)", "relative_intensity": 12, "raman_active": true, "kinetic_energy": "O 96%", "motion": "stretches Bi–O"}, {"frequency_cm-1": 777, "symmetry": "B2 (∥ b)", "relative_intensity": 77, "raman_active": true, "kinetic_energy": "O 66%, V 34%", "motion": "stretches V–O antisymmetrically"}, {"frequency_cm-1": 787, "symmetry": "B1 (∥ a)", "relative_intensity": 84, "raman_active": true, "kinetic_energy": "O 64%, V 36%", "motion": "stretches V–O antisymmetrically"}, {"frequency_cm-1": 802, "symmetry": "A1 (∥ c)", "relative_intensity": 1, "raman_active": true, "kinetic_energy": "O 66%, V 34%", "motion": "stretches V–O antisymmetrically"}, {"frequency_cm-1": 803, "symmetry": "A1 (∥ c)", "relative_intensity": 99, "raman_active": true, "kinetic_energy": "O 62%, V 38%", "motion": "stretches V–O antisymmetrically"}, {"frequency_cm-1": 820, "symmetry": "B2 (∥ b)", "relative_intensity": 0, "raman_active": true, "kinetic_energy": "O 64%, V 36%", "motion": "stretches V–O antisymmetrically"}, {"frequency_cm-1": 829, "symmetry": "A2", "relative_intensity": null, "raman_active": true, "kinetic_energy": "O 66%, V 34%", "motion": "stretches V–O antisymmetrically"}, {"frequency_cm-1": 840, "symmetry": "A1 (∥ c)", "relative_intensity": 1, "raman_active": true, "kinetic_energy": "O 100%", "motion": "stretches V–O symmetrically"}, {"frequency_cm-1": 842, "symmetry": "B2 (∥ b)", "relative_intensity": 0, "raman_active": true, "kinetic_energy": "O 99%", "motion": "stretches V–O symmetrically"}]}, "structure": {"cell": {"a": 10.048, "b": 12.805, "c": 5.86}, "sites": [["Ba", "8b", 0.1977, 0.1117, 0], ["Bi", "4a", 0, 0.4232, 0.0227], ["V", "4a", 0, 0.1873, 0.4526], ["O", "4a", 0, 0.062, 0.3463], ["O", "4a", 0, 0.1909, 0.7442], ["O", "8b", 0.1338, 0.4943, 0.7621], ["O", "8b", 0.139, 0.2454, 0.3405]], "relaxed_in": "r²SCAN", "starting_structure": "a calculated one from the Open Quantum Materials Database"}, "ground_state": {"method": "r²SCAN", "program": "dft", "energy_above_hull_meV_per_atom": 44, "magnetic_order": "none"}, "notes_on_the_results": {"notes": ["The second strongest line, at 803 cm⁻¹, is 99% as strong as the strongest, so a small error could make them change places.", "The Born charges, as means over directions and each element's atoms, are 2.84 for Ba, 3.35 for Bi, 3.31 for V and −2.06 for O. A line's dipole needn't follow from the mean Born charges, since their principal values run from 2.37 to 5.20 for Bi and from −3.73 to −1.02 for O.", "The remaining notes are on the crystal's structure and ground state.", "Without spin–orbit coupling, a wide gap in r²SCAN of an oxide of Bi is typically within about 10% of the measured edge of absorption."]}, "run_times": {"this_property": ["r²SCAN DFPT Γ-point phonons, permittivity and Born charges with their ground state (20 atoms, 32 k-points, further k-points of its own for the field's response): 65 s on 16 vCPUs (Intel Xeon)."]}}